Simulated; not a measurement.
{"formula": "Nb3Te4", "space_group": "C2/m", "property": "relaxed structure and formation energy", "method": {"name": "r²SCAN", "program": "dft", "known_error": "On compounds other than oxides and halides in our tests, it missed measured formation enthalpies by 0.06 eV per atom and volumes by 1.6% on average. Its competing phases and elements may have used any of our builds. Put on one zero, their energies agreed within 0.13 meV per atom in nine of ten, but about one magnetic run in fifty ended in another state."}, "notes": ["The values with spin–orbit coupling rest on a further run, with no atom moved and the spins started along c. All the others leave it out.", "The hull is built from a list of measured and predicted phases of these elements, in the same method. Most of those were relaxed by a learned potential and then loosely by DFT, which in a few left the potential's cell as it was.", "In our tests the cohesive energies of 22 transition metals missed by 0.4 eV per atom on average, and a compound carries its elements' errors in proportion.", "A label such as Nb1 counts that element's sites, in the structure's order.", "The formation energy is relative to bcc Nb and trigonal Te.", "r²SCAN can give a metal moments that are too large, or that the real one lacks, and can choose the wrong order."], "caution": "Some of these results are doubtful; see the notes after them.", "structure": {"cell": {"a": 15.054, "b": 3.724, "c": 6.865, "beta": 115.15}, "sites": [["Nb", "2a", 0, 0, 0], ["Nb", "4i", 0.2549, 0, 0.3324], ["Te", "4i", 0.1019, 0, 0.4511], ["Te", "4i", 0.3589, 0, 0.0225]], "relaxed_in": "r²SCAN", "before_relaxation": {"source": "a guess, made by putting other elements into a known structure and scaling its cell", "space_group": "C2/m", "cell": {"a": 14.643, "b": 3.858, "c": 6.945, "beta": 117}, "sites": [["Nb", "2a", 0, 0, 0], ["Nb", "4i", 0.253, 0, 0.3], ["Te", "4i", 0.107, 0, 0.445], ["Te", "4i", 0.363, 0, 0.031]]}}, "values": {"formation_energy_eV_per_atom": -0.503, "energy_above_hull_meV_per_atom": 56, "cohesive_energy_eV_per_atom": 4.56, "band_gap_eV": 0.0, "states_at_fermi_level_per_eV_per_atom": 0.16, "unenhanced_sommerfeld_coefficient_mJ_per_K2_per_mol_of_atoms": 0.39, "density_g_per_cm3": 7.52, "volume_Å3_per_atom": 24.88, "magnetic_order": "antiferromagnetic", "kind_of_order_is_decided_in_this_method": true, "net_moment_μB_per_formula_unit": 0.0, "formation_energy_with_spin_orbit_eV_per_atom": -0.495, "band_gap_with_spin_orbit_eV": 0.0, "states_at_fermi_level_with_spin_orbit_per_eV_per_atom": 0.16, "dimensions_of_bonding": 3, "is_polar": false, "nearest_neighbours_Å": {"Nb–Te": 2.75}, "neighbours": {"Nb1": "6 Te (2 at 2.81 and 4 at 2.88 Å) and 2 Nb at 3.53 Å [NbTe₆ octahedron, angles 81 to 99°]", "Nb2": "6 Te at 2.75 to 3.13 Å and 3 Nb (2 at 3.01 and 1 at 3.53 Å) [NbTe₆ octahedron, uneven bonds, angles 74 to 114°]", "Te1": "4 Nb (1 at 2.75, 2 at 2.76 and 1 at 2.81 Å)", "Te2": "5 Nb (2 at 2.88, 2 at 2.96 and 1 at 3.13 Å)"}, "lowest_mixture_of_other_formulas": [{"formula": "Nb2Te3", "space_group": "C2/m", "share_of_atoms": 0.779, "formation_energy_eV_per_atom": -0.527, "structure_is_from": "the Materials Project"}, {"formula": "Nb9Te8", "space_group": "P1", "share_of_atoms": 0.221, "formation_energy_eV_per_atom": -0.487, "structure_is_by_analogy": true}], "energy_above_that_mixture_meV_per_atom": 15}, "measured": ["Measured on Nb3Te4 (P63/m): Sommerfeld coefficient 2.67 mJ/(K²·mol of atoms).", "Measured on Nb3Te4 (Nb3Te4 type, P63/m): band gap 0 eV (a metal, no gap).", "Measured on Nb3Te4 (P63/m): volume 25.69 Å³/atom (diffraction)."], "notes_on_the_results": {"notes": ["DFT reaches this structure both by itself and after a learned potential has taken the relaxation's first steps. No distortion of lower symmetry was looked for, except any that an order of spins or orbitals brings, so the crystal may be unstable against one.", "The states at the Fermi level are averaged over about 0.1 eV. Its bands overlap so little that this average may be what gives it most of them, so they and the Sommerfeld coefficient are only rough.", "Through its 6 Te, Nb1 shares faces with 2 Nb, edges with 2 Nb, and corners with 12 Nb (Nb–Te–Nb 122 to 129°). Through its 6 Te, Nb2 shares a face with 1 Nb, edges with 6 Nb, and corners with 6 Nb (Nb–Te–Nb 122 to 129°).", "The crystal lies 56 meV per atom above another structure of this formula, a measured one (COD 2310663) in space group P6_3/m. That structure has a formation energy of −0.559 eV per atom and 26.5 Å³ per atom, and is listed with 14 atoms in its primitive cell. On its own mesh of k-points, that structure's gap is zero in r²SCAN.", "The relaxed crystal is itself among the listed phases, one built by analogy.", "A non-collinear magnetic order, of which none was calculated, is likely to be lower.", "In its magnetic order, a distortion shifts atoms by up to 0.05 Å, which is averaged out in the structure that is given.", "It has no gap, as the valence and conduction bands overlap, by at least 0.14 eV.", "With spin–orbit coupling it has no gap, as the valence and conduction bands overlap by at least 0.05 eV. Without it there is none, as they overlap by at least 0.14 eV. The two overlaps come from different k-points, so a change in them needn't all be the coupling's.", "Its bands, in r²SCAN, touch or overlap only slightly, and that functional can close a real gap."]}, "run_times": {"relaxation_and_ground_state": ["The learned potential PET-MAD, first guess at the structure, which DFT may not use (7 atoms): 13 s on 4 vCPUs (AMD EPYC).", "r²SCAN single point, 9 runs (7 atoms): from 11 s (48 k-points, spin-polarised) to 21 s (240 k-points, spin-polarised, light settings) on 4 vCPUs (AMD EPYC), summing to 2.3 min.", "r²SCAN single point, 14 runs (spin-polarised): from 10 s (7 atoms, 360 k-points, light settings) to 70 s (28 atoms, 160 k-points) on 16 vCPUs (AMD EPYC), summing to 6.8 min.", "r²SCAN relaxation, 4 runs (spin-polarised): from 10 s (7 atoms, 80 k-points, 6 steps) to 92 s (28 atoms, 60 k-points, 6 steps) on 16 vCPUs (AMD EPYC), summing to 2.8 min.", "r²SCAN single point with band energies, 3 runs (28 atoms, 160 k-points, spin-polarised): from 83 s (bands at 15 k-points) to 3.9 min (bands at 211 k-points) on 16 vCPUs (AMD EPYC), summing to 7.4 min.", "r²SCAN single point with density of states (28 atoms, 36 k-points, 288-point k-mesh for the density of states, spin-polarised): 2.2 min on 16 vCPUs (AMD EPYC).", "r²SCAN+SOC single point with density of states (28 atoms, 36 k-points, 288-point k-mesh for the density of states): 65 min on 16 vCPUs (AMD EPYC).", "r²SCAN+SOC single point with band energies (28 atoms, 36 k-points, bands at 14 k-points): 34 min on 16 vCPUs (AMD EPYC).", "Together these used 32 vCPU-hours."]}}